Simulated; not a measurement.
{"molecule": "Ta(iPr)Cl4", "what": "How tetrachloro(isopropyl)tantalum ionises, takes up an electron and breaks into ions, in the gas", "formula": "C3H7Cl4Ta", "ligands": {"iPr": "isopropyl"}, "about": "Each species is calculated as one molecule in vacuum, in its lowest form found. Molecules are chosen to fill series, and some have never been made.", "series": ["The ions of TaCl4X, in the gas", "Ions by the loss of X from TaCl4X, in the gas", "Ions by the loss of Cl from TaCl4X, in the gas"], "method": {"program": "PySCF 2.15.1, with density fitting. Our own code converges most of its orbitals, by direct minimisation, moves the atoms, and does some of its sums in a faster order.", "structures": "Relaxed in ωB97X-D3(BJ) and def2-TZVP (def2-SVP on C and H past 12 atoms), with core potentials beyond Kr, and with diffuse s and p functions for an anion. Differences of its forces gave the harmonic vibrations. Hirshfeld's charges and spins rest on spherical, spin-restricted Hartree–Fock atoms in their ground configurations, with fractional fillings.", "search": "A neutral's shapes, conformers and spins were searched with the learned potential OrbMol-v2, and then with DFT. Each ion was relaxed in its likely spins, first in def2-SVP, from the neutral's structure, from forms that the potential proposed and, with up to 8 atoms, from stretched and bent ones. It's the lowest form that any start reached, even if its bonds changed. Other isomers weren't searched for, and may lie lower.", "energies": "Differences of single points on those structures, with all electrons and scalar relativity (X2C), in x2c-TZVPPall with diffuse s, p and d functions (on H, x2c-TZVPall with a diffuse s). Each electronic state is the lowest found in ωB97X-D3(BJ), and the other methods start from it. Open shells are unrestricted, and so is a singlet where that was found to lower it. The main method is ωB97M-V, whose VV10 term is added after convergence, and B2GP-PLYP is a double hybrid. Each species has the spin that is lowest in ωB97M-V, unless all three other functionals put another lower. PBE0, and r²SCAN more so, tend to spread a hole or an extra electron too widely, which makes such ions too stable. An anion counts only if it holds its electron, in ωB97M-V and at its own structure, since the energy of one that doesn't depends on the basis.", "shared_terms": "Every method's value includes the same spin–orbit shift, from two-component X2C with Boettger's screening, in a split-valence basis, with 30% exact and 70% non-collinear Slater exchange, whose spin part is scaled where a transition metal's spin would otherwise change. In tests that scaling itself lowered a state by up to 0.14 eV (2% of an ionisation energy), and which states had it isn't recorded. The shift can also miss much of a degenerate level's lowering, which matters most in small radicals of heavy metals. Adiabatic values and thresholds are for 0 K, with the same unscaled zero-point energies. Vertical ones have none. An affinity is positive where the anion lies below the neutral.", "neutrals_whose_search_was_refined_in_PBE0-D3(BJ)_in_dft": ["Ta(iPr)Cl4", "TaCl4", "iPr"]}, "checks_against_measurements": ["On 24 measured vertical ionisation energies of transition metals' compounds (d⁰ and d¹⁰ halides and oxides, metallocenes and two carbonyls), ωB97M-V is off by a mean of 0.22 eV (2.3%), which passes the limit of 5% that was set beforehand, as do its trends. It had no case like this one, so this counts as unchecked.", "On 23 measured adiabatic ionisation energies of transition metals' compounds (small oxides, carbonyls, Cp compounds and three monofluorides), ωB97M-V is off by a mean of 0.22 eV (2.9%), which passes the limit of 5% that was set beforehand, as do its trends. It had no case like this one, so this counts as unchecked.", "On 36 measured adiabatic electron affinities of transition metals' compounds (mostly oxides and carbonyls, with only two halides), ωB97M-V is off by a mean of 0.20 eV (9.8%), which passes the limit of 12% that was set beforehand, as do its trends. It had no case like this one, so this counts as unchecked.", "On 14 measured vertical detachment energies (two thirds of them of metal halides' closed-shell anions), ωB97M-V is off by a mean of 0.13 eV (2.7%), but that is too few to judge. It gave no value for 1 more. Its mean signed error is -2.0%, and its largest is 0.22 eV. Its differences between related molecules are 17% off, and 5 of the 5 that are clearly not zero have the right sign. The other methods' mean errors are PBE0-D3(BJ) 11.1% on 14, r²SCAN-D4 15.0% on 14, B2GP-PLYP-D3(BJ) 5.4% on 14, CCSD(T) 1.2% on 14.", "On 16 measured thresholds of dissociative ionisation (of halomethanes, three hydrides and three carbonyls), ωB97M-V is off by a mean of 0.25 eV (2.1%), which passes the limit of 3% that was set beforehand, as do its trends. It had no case like this one, so this counts as unchecked.", "Vertical affinities and the other thresholds have no check of their own."], "check_of_the_search": "120 of these molecules, of up to 25 atoms, were drawn at random and calculated again from other starts, with twice the search. Of 63 main-group ones, 59 kept their ionisation energies and adiabatic affinity within 0.05 eV (about 0.5% of an ionisation energy), and in 1 a value changed by over 0.2 eV or only one search found the ion. Of 57 with a transition metal, 54 kept their ionisation energies and adiabatic affinity within 0.05 eV (about 0.5% of an ionisation energy), and in none a value changed by over 0.2 eV or only one search found the ion.", "check_in_a_second_code": "Psi4 1.11 repeated ωB97M-V's single points for 56 small molecules drawn at random, from its own first guess and with no search for the electronic state. Of 99 adiabatic ionisation energies and affinities, 88 agree within 0.02 eV (about 0.2% of an ionisation energy, or 1% of an affinity), and 9 differ by over 0.1 eV. In 8 of those Psi4's total energies are the higher, as they would be if it stopped in a higher state. The median difference is 0.3 meV. ", "doubts": ["Some of these results are doubtful; see the notes after them."], "ionisation": {"vertical_ionisation_energy": {"eV": {"ωB97M-V": 10.0, "PBE0-D3(BJ)": 9.75, "r²SCAN-D4": 9.55, "B2GP-PLYP-D3(BJ)": 9.9}, "agreement": "They agree on its sign, and span 0.45 eV (4% of ωB97M-V's).", "of_which_eV": {"spin–orbit": 0.0}}, "adiabatic_ionisation_energy": {"eV": {"ωB97M-V": 8.44, "PBE0-D3(BJ)": 8.27, "r²SCAN-D4": 8.15, "B2GP-PLYP-D3(BJ)": 8.38}, "agreement": "They agree on its sign, and span 0.29 eV (3% of ωB97M-V's).", "of_which_eV": {"zero-point": -0.04, "spin–orbit": 0.01}}, "the_ion's_relaxation_from_the_neutral's_structure_in_ωB97M-V_eV": -1.53, "the_orbital_that_is_emptied_in_ωB97M-V": {"percent_on": {"C 2p": 48, "Ta 5d": 18, "H 1s": 14, "Cl 3p": 13}, "rms_radius_Å": 2.0, "without_that_electron_it_is_a": "doublet"}}, "attachment": {"vertical_electron_affinity": {"eV": {"ωB97M-V": 1.99, "PBE0-D3(BJ)": 1.83, "r²SCAN-D4": 1.69, "B2GP-PLYP-D3(BJ)": 1.76}, "agreement": "They agree on its sign, and span 0.30 eV (15% of ωB97M-V's).", "of_which_eV": {"spin–orbit": 0.09}}, "adiabatic_electron_affinity": {"eV": {"ωB97M-V": 2.29, "PBE0-D3(BJ)": 2.07, "r²SCAN-D4": 1.96, "B2GP-PLYP-D3(BJ)": 2.04}, "agreement": "They agree on its sign, and span 0.33 eV (14% of ωB97M-V's).", "of_which_eV": {"zero-point": 0.04, "spin–orbit": 0.06}}, "anion's_vertical_detachment_energy": {"eV": {"ωB97M-V": 2.56, "PBE0-D3(BJ)": 2.36, "r²SCAN-D4": 2.2, "B2GP-PLYP-D3(BJ)": 2.3}, "agreement": "They agree on its sign, and span 0.36 eV (14% of ωB97M-V's).", "of_which_eV": {"spin–orbit": 0.07}}, "the_ion's_relaxation_from_the_neutral's_structure_in_ωB97M-V_eV": -0.28, "the_extra_electron's_orbital_in_the_relaxed_anion_in_ωB97M-V": {"percent_on": {"Ta 5d": 73, "Cl 3p": 19, "beyond the free atoms' filled and partly filled shells": 6}, "rms_radius_Å": 1.7, "without_that_electron_it_is_a": "singlet"}}, "breaking": {"a_threshold_is": "The least energy that an electron has to bring, for two parts at rest in their lowest forms. An ion can appear later than that, since no barrier or rate of breaking is calculated, and attachment happens only at the molecule's resonances, which aren't calculated either. A negative threshold means that the step gives out energy. To break a bond into neutrals or an ion pair, an electron usually has to excite the molecule first, which can take several eV more than the energy given. Only the breaks that are listed were calculated, and another, such as one within a ligand or the loss of H2 or HX, may need less.", "breaks": [{"parts": [{"species": "TaCl4", "name": "tantalum tetrachloride", "spins": {"TaCl4": "doublet", "TaCl4⁺": "singlet", "TaCl4⁻": "triplet"}, "in_ωB97M-V_eV": {"adiabatic ionisation energy": 7.26, "adiabatic electron affinity": 1.92}}, {"species": "iPr", "name": "isopropyl radical", "spins": {"iPr": "doublet", "iPr⁺": "singlet", "iPr⁻": "singlet"}, "in_ωB97M-V_eV": {"adiabatic ionisation energy": 7.24, "adiabatic electron affinity": -0.29}}], "thresholds": [{"bond dissociation energy at 0 K": "Ta(iPr)Cl4 → TaCl4 + iPr", "eV": {"ωB97M-V": 2.01, "PBE0-D3(BJ)": 2.02, "r²SCAN-D4": 1.96, "B2GP-PLYP-D3(BJ)": 2.22}, "agreement": "They agree on its sign, and span 0.26 eV (13% of ωB97M-V's).", "of_which_eV": {"zero-point": -0.15, "spin–orbit": 0.0}}, {"dissociative ionisation": "e⁻ + Ta(iPr)Cl4 → TaCl4⁺ + iPr + 2 e⁻", "eV": {"ωB97M-V": 9.27, "PBE0-D3(BJ)": 9.15, "r²SCAN-D4": 8.98, "B2GP-PLYP-D3(BJ)": 9.25}, "agreement": "They agree on its sign, and span 0.29 eV (3% of ωB97M-V's).", "of_which_eV": {"zero-point": -0.13, "spin–orbit": 0.02}, "dissociation_energy_of_Ta(iPr)Cl4⁺_into_these_in_ωB97M-V_eV": 0.84}, {"dissociative ionisation": "e⁻ + Ta(iPr)Cl4 → TaCl4 + iPr⁺ + 2 e⁻", "eV": {"ωB97M-V": 9.26, "PBE0-D3(BJ)": 9.39, "r²SCAN-D4": 9.38, "B2GP-PLYP-D3(BJ)": 9.56}, "agreement": "They agree on its sign, and span 0.30 eV (3% of ωB97M-V's).", "of_which_eV": {"zero-point": -0.14, "spin–orbit": 0.0}, "dissociation_energy_of_Ta(iPr)Cl4⁺_into_these_in_ωB97M-V_eV": 0.82}, {"dissociative attachment": "e⁻ + Ta(iPr)Cl4 → TaCl4⁻ + iPr", "eV": {"ωB97M-V": 0.09, "PBE0-D3(BJ)": 0.23, "r²SCAN-D4": 0.26, "B2GP-PLYP-D3(BJ)": 0.48}, "agreement": "They agree on its sign, and span 0.39 eV (433% of ωB97M-V's).", "of_which_eV": {"zero-point": -0.19, "spin–orbit": -0.02}, "dissociation_energy_of_Ta(iPr)Cl4⁻_into_these_in_ωB97M-V_eV": 2.38}, {"dissociative attachment": "e⁻ + Ta(iPr)Cl4 → TaCl4 + iPr⁻", "eV": {"ωB97M-V": 2.31, "PBE0-D3(BJ)": 2.43, "r²SCAN-D4": 2.38, "B2GP-PLYP-D3(BJ)": 2.57}, "agreement": "They agree on its sign, and span 0.26 eV (11% of ωB97M-V's).", "of_which_eV": {"zero-point": -0.21, "spin–orbit": 0.0}, "dissociation_energy_of_Ta(iPr)Cl4⁻_into_these_in_ωB97M-V_eV": 4.6}, {"ion pair": "e⁻ + Ta(iPr)Cl4 → TaCl4⁻ + iPr⁺ + e⁻", "eV": {"ωB97M-V": 7.33, "PBE0-D3(BJ)": 7.6, "r²SCAN-D4": 7.68, "B2GP-PLYP-D3(BJ)": 7.81}, "agreement": "They agree on its sign, and span 0.48 eV (7% of ωB97M-V's).", "of_which_eV": {"zero-point": -0.18, "spin–orbit": -0.02}}]}, {"parts": [{"species": "Ta(iPr)Cl3", "name": "trichloro(isopropyl)tantalum", "spins": {"Ta(iPr)Cl3": "doublet", "Ta(iPr)Cl3⁺": "singlet", "Ta(iPr)Cl3⁻": "triplet"}, "in_ωB97M-V_eV": {"adiabatic ionisation energy, to Ta(iPr)Cl3⁺ (rearranged)": 6.63, "adiabatic electron affinity": 1.45}, "notes": ["Ta(iPr)Cl3⁺ has 1 new Ta–C contact at a bonding distance (2.57 Å) and 1 new Ta–H contact at a bonding distance (2.29 Å)."]}, {"species": "Cl", "name": "chlorine atom", "spins": {"Cl": "doublet", "Cl⁺": "triplet", "Cl⁻": "singlet"}, "in_ωB97M-V_eV": {"adiabatic ionisation energy": 12.99, "adiabatic electron affinity": 3.59}}], "thresholds": [{"bond dissociation energy at 0 K": "Ta(iPr)Cl4 → Ta(iPr)Cl3 + Cl", "eV": {"ωB97M-V": 3.76, "PBE0-D3(BJ)": 3.84, "r²SCAN-D4": 3.97, "B2GP-PLYP-D3(BJ)": 3.94}, "agreement": "They agree on its sign, and span 0.21 eV (6% of ωB97M-V's).", "of_which_eV": {"zero-point": -0.08, "spin–orbit": -0.07}}, {"dissociative ionisation": "e⁻ + Ta(iPr)Cl4 → Ta(iPr)Cl3⁺ (rearranged) + Cl + 2 e⁻", "eV": {"ωB97M-V": 10.4, "PBE0-D3(BJ)": 10.34, "r²SCAN-D4": 10.39, "B2GP-PLYP-D3(BJ)": 10.39}, "agreement": "They agree on its sign, and span 0.06 eV (1% of ωB97M-V's).", "of_which_eV": {"zero-point": -0.05, "spin–orbit": -0.05}, "dissociation_energy_of_Ta(iPr)Cl4⁺_into_these_in_ωB97M-V_eV": 1.96}, {"dissociative ionisation": "e⁻ + Ta(iPr)Cl4 → Ta(iPr)Cl3 + Cl⁺ + 2 e⁻", "eV": {"ωB97M-V": 16.75, "PBE0-D3(BJ)": 16.81, "r²SCAN-D4": 16.99, "B2GP-PLYP-D3(BJ)": 16.83}, "agreement": "They agree on its sign, and span 0.24 eV (1% of ωB97M-V's).", "of_which_eV": {"zero-point": -0.08, "spin–orbit": -0.04}, "dissociation_energy_of_Ta(iPr)Cl4⁺_into_these_in_ωB97M-V_eV": 8.31}, {"dissociative attachment": "e⁻ + Ta(iPr)Cl4 → Ta(iPr)Cl3⁻ + Cl", "eV": {"ωB97M-V": 2.32, "PBE0-D3(BJ)": 2.5, "r²SCAN-D4": 2.68, "B2GP-PLYP-D3(BJ)": 2.66}, "agreement": "They agree on its sign, and span 0.36 eV (16% of ωB97M-V's).", "of_which_eV": {"zero-point": -0.12, "spin–orbit": -0.08}, "dissociation_energy_of_Ta(iPr)Cl4⁻_into_these_in_ωB97M-V_eV": 4.61}, {"dissociative attachment": "e⁻ + Ta(iPr)Cl4 → Ta(iPr)Cl3 + Cl⁻", "eV": {"ωB97M-V": 0.18, "PBE0-D3(BJ)": 0.32, "r²SCAN-D4": 0.39, "B2GP-PLYP-D3(BJ)": 0.43}, "agreement": "They agree on its sign, and span 0.25 eV (139% of ωB97M-V's).", "of_which_eV": {"zero-point": -0.08, "spin–orbit": -0.03}, "dissociation_energy_of_Ta(iPr)Cl4⁻_into_these_in_ωB97M-V_eV": 2.47}, {"ion pair": "e⁻ + Ta(iPr)Cl4 → Ta(iPr)Cl3⁺ (rearranged) + Cl⁻ + e⁻", "eV": {"ωB97M-V": 6.81, "PBE0-D3(BJ)": 6.83, "r²SCAN-D4": 6.82, "B2GP-PLYP-D3(BJ)": 6.88}, "agreement": "They agree on its sign, and span 0.07 eV (1% of ωB97M-V's).", "of_which_eV": {"zero-point": -0.05, "spin–orbit": -0.01}}]}], "notes": ["In ωB97M-V the lowest dissociative ionisation here is e⁻ + Ta(iPr)Cl4 → TaCl4 + iPr⁺ + 2 e⁻, at 9.26 eV. Another is lower in PBE0-D3(BJ), r²SCAN-D4 and B2GP-PLYP-D3(BJ).", "In ωB97M-V the lowest dissociative attachment here is e⁻ + Ta(iPr)Cl4 → TaCl4⁻ + iPr, at 0.09 eV. Another is lower in B2GP-PLYP-D3(BJ)."]}, "structures": [{"species": "Ta(iPr)Cl4", "spin": "singlet", "in_ωB97X-D3(BJ)": {"parts": [{"part": "Ta", "count": 1, "Hirshfeld_charge_e": 0.62}, {"part": "iPr", "count": 1, "distances_Å": {"Ta–C": 2.134}, "Hirshfeld_charge_e": -0.04}, {"part": "Cl", "count": 1, "distances_Å": {"Ta–Cl": 2.313}, "Hirshfeld_charge_e": -0.15}, {"part": "Cl", "count": 1, "distances_Å": {"Ta–Cl": 2.298}, "Hirshfeld_charge_e": -0.15}, {"part": "Cl", "count": 1, "distances_Å": {"Ta–Cl": 2.323}, "Hirshfeld_charge_e": -0.17}, {"part": "Cl", "count": 1, "distances_Å": {"Ta–Cl": 2.273}, "Hirshfeld_charge_e": -0.12}], "angles_degrees": {"C–Ta–Cl": [88, 114, 119], "Cl–Ta–Cl": [89, 92, 128, 175]}, "zero_point_energy_eV": 2.697, "atoms_Å": "Ta 0.000 0.000 0.000; C -2.236 0.465 -1.829; C -1.176 -0.637 -1.663; C -0.449 -0.977 -2.965; H -2.966 0.167 -2.600; H -1.782 1.415 -2.154; H -2.802 0.652 -0.902; H -1.671 -1.550 -1.292; H -0.053 -0.075 -3.451; H -1.150 -1.465 -3.665; H 0.392 -1.669 -2.803; Cl 1.302 1.220 -1.472; Cl -0.571 1.956 1.062; Cl -1.466 -1.146 1.391; Cl 1.720 -1.399 0.503"}}, {"species": "Ta(iPr)Cl4⁺", "spin": "doublet", "⟨S²⟩_in_ωB97M-V": 0.75, "starts_relaxed": {"by the learned potential": 24, "by DFT": 3}, "in_ωB97X-D3(BJ)": {"parts": [{"part": "Ta", "count": 1, "Hirshfeld_charge_e": 0.69, "Hirshfeld_spin": 0.15}, {"part": "iPr", "count": 1, "distances_Å": {"Ta–C": 2.736}, "Hirshfeld_charge_e": 0.26, "Hirshfeld_spin": 0.75}, {"part": "Cl", "count": 4, "distances_Å": {"Ta–Cl": 2.225}, "Hirshfeld_charge_e": 0.01, "Hirshfeld_spin": 0.01}], "angles_degrees": {"C–Ta–Cl": [79, 82, 177], "Cl–Ta–Cl": [98, 99, 100, 115, 119]}, "zero_point_energy_eV": 2.657, "atoms_Å": "Ta 0.000 0.000 0.000; C -2.895 -1.043 -1.671; C -1.444 -1.230 -1.972; C -0.928 -0.746 -3.287; H -3.461 -1.695 -2.368; H -3.232 -0.014 -1.867; H -3.181 -1.344 -0.655; H -0.976 -2.145 -1.571; H -1.269 0.275 -3.518; H -1.354 -1.406 -4.069; H 0.164 -0.806 -3.387; Cl -1.209 -1.349 1.292; Cl 1.135 1.089 1.569; Cl 1.690 -0.974 -1.070; Cl -1.002 1.751 -0.950"}}, {"species": "Ta(iPr)Cl4⁻", "spin": "doublet", "⟨S²⟩_in_ωB97M-V": 0.75, "starts_relaxed": {"by the learned potential": 24, "by DFT": 3}, "in_ωB97X-D3(BJ)": {"parts": [{"part": "Ta", "count": 1, "Hirshfeld_charge_e": 0.45, "Hirshfeld_spin": 0.78}, {"part": "iPr", "count": 1, "distances_Å": {"Ta–C": 2.155}, "Hirshfeld_charge_e": -0.27, "Hirshfeld_spin": 0.04}, {"part": "Cl", "count": 1, "distances_Å": {"Ta–Cl": 2.423}, "Hirshfeld_charge_e": -0.34, "Hirshfeld_spin": 0.06}, {"part": "Cl", "count": 1, "distances_Å": {"Ta–Cl": 2.346}, "Hirshfeld_charge_e": -0.26, "Hirshfeld_spin": 0.04}, {"part": "Cl", "count": 1, "distances_Å": {"Ta–Cl": 2.416}, "Hirshfeld_charge_e": -0.31, "Hirshfeld_spin": 0.07}, {"part": "Cl", "count": 1, "distances_Å": {"Ta–Cl": 2.361}, "Hirshfeld_charge_e": -0.26, "Hirshfeld_spin": 0.0}], "angles_degrees": {"C–Ta–Cl": [89, 92, 107, 119], "Cl–Ta–Cl": [89, 91, 134, 178]}, "zero_point_energy_eV": 2.652, "atoms_Å": "Ta 0.000 0.000 0.000; C -2.426 -0.371 -1.539; C -0.939 -0.632 -1.833; C -0.495 -0.001 -3.154; H -3.063 -0.729 -2.371; H -2.626 0.708 -1.416; H -2.764 -0.885 -0.624; H -0.785 -1.725 -1.889; H -0.697 1.081 -3.168; H -1.027 -0.461 -4.012; H 0.586 -0.132 -3.322; Cl -0.244 -2.253 0.857; Cl 2.307 -0.327 -0.268; Cl 0.197 2.271 -0.800; Cl -1.367 0.777 1.761"}}], "notes_on_the_results": {"doubts": ["The singlet of TaCl4⁻ lies too close to its triplet to be sure of its spin."]}, "run_times": ["ωB97X-D3(BJ) relaxations of a neutral species, with its vibrations, and its single points in four functionals and with spin–orbit coupling, and its ions at that structure, its Hartree–Fock orbitals and its dipole in small fields, in PySCF, 3 runs (5 to 15 atoms): 790 to 2,246 s each on 8 vCPUs (AMD EPYC, Intel Xeon).", "search over the ions' shapes, conformers and spins, with the learned potential OrbMol-v2, 4 runs (5 to 15 atoms): 27 to 81 s each on 4 vCPUs (AMD EPYC).", "ωB97X-D3(BJ) relaxations of a cation, with its vibrations, and its single points in four functionals and with spin–orbit coupling, in PySCF, 3 runs (5 to 15 atoms): 286 to 1,787 s each on 8 vCPUs (AMD EPYC).", "ωB97X-D3(BJ) relaxations of an anion, with its vibrations, and its single points in four functionals and with spin–orbit coupling, in PySCF, 3 runs (5 to 15 atoms): 1,325 to 1,867 s each on 8 vCPUs (AMD EPYC, Intel Xeon).", "ωB97X-D3(BJ) relaxations of a neutral species, with its vibrations, and its single points in four functionals and with spin–orbit coupling, and its ions at that structure, its Hartree–Fock orbitals and its dipole in small fields, in PySCF, 2 runs (1 to 10 atoms): 20 to 272 s each on 4 vCPUs (AMD EPYC).", "ωB97X-D3(BJ) relaxations of a cation, with its vibrations, and its single points in four functionals and with spin–orbit coupling, in PySCF, 2 runs (1 to 10 atoms): 14 to 163 s each on 4 vCPUs (AMD EPYC).", "ωB97X-D3(BJ) relaxations of an anion, with its vibrations, and its single points in four functionals and with spin–orbit coupling, in PySCF, 2 runs (1 to 10 atoms): 13 to 250 s each on 4 vCPUs (AMD EPYC).", "search over shapes, conformers and spins, with the learned potential OrbMol-v2 (14 atoms): 23 s on 4 vCPUs (AMD EPYC)."]}